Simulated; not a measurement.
{"formula": "NiRhAs4", "space_group": "P2_1/c", "property": "relaxed structure and formation energy", "method": {"name": "r²SCAN", "program": "dft", "known_error": "On compounds other than oxides and halides in our tests, it missed measured formation enthalpies by 0.06 eV per atom and volumes by 1.6% on average. Its competing phases and elements may have used any of our builds. Put on one zero, their energies agreed within 0.13 meV per atom in nine of ten, but about one magnetic run in fifty ended in another state."}, "notes": ["A learned potential took the relaxation's first steps, and DFT finished it. No distortion of lower symmetry was looked for, except any that an order of spins or orbitals brings, so the crystal may be unstable against one.", "The hull is built from a list of measured and predicted phases of these elements, in the same method. Most of those were relaxed by a learned potential and then loosely by DFT, which in a few left the potential's cell as it was.", "In our tests the cohesive energies of 22 transition metals missed by 0.4 eV per atom on average, and a compound carries its elements' errors in proportion.", "The states at the Fermi level are averaged over about 0.1 eV.", "A label such as As1 counts that element's sites, in the structure's order.", "The formation energy is relative to ferromagnetic fcc Ni, fcc Rh and black As (not its usual form).", "Our list of phases has no other structure of this formula, so none was compared."], "structure": {"cell": {"a": 5.87, "b": 5.858, "c": 5.847, "beta": 90.6}, "sites": [["Ni", "2a", 0, 0, 0], ["Rh", "2d", 0.5, 0, 0.5], ["As", "4e", 0.116, 0.1214, 0.6232], ["As", "4e", 0.3752, 0.6162, 0.6136]], "relaxed_in": "r²SCAN", "before_relaxation": {"source": "a calculated one from the Alexandria database", "space_group": "P2_1/c", "cell": {"a": 5.918, "b": 5.931, "c": 5.864, "beta": 92.06}, "sites": [["Ni", "2a", 0, 0, 0], ["Rh", "2d", 0.5, 0, 0.5], ["As", "4e", 0.1182, 0.1231, 0.6266], ["As", "4e", 0.3722, 0.6202, 0.608]]}}, "values": {"formation_energy_eV_per_atom": -0.338, "energy_above_hull_meV_per_atom": 90, "cohesive_energy_eV_per_atom": 3.93, "band_gap_eV": 0.0, "states_at_fermi_level_per_eV_per_atom": 0.37, "unenhanced_sommerfeld_coefficient_mJ_per_K2_per_mol_of_atoms": 0.87, "density_g_per_cm3": 7.62, "volume_Å3_per_atom": 16.75, "magnetic_order": "none", "dimensions_of_bonding": 3, "is_polar": false, "nearest_neighbours_Å": {"Ni–As": 2.39, "Rh–As": 2.46}, "neighbours": {"Ni": "6 As (2 at 2.39, 2 at 2.42 and 2 at 2.43 Å) [NiAs₆ octahedron, angles 85 to 95°]", "Rh": "6 As (4 at 2.46 and 2 at 2.48 Å) [RhAs₆ octahedron, angles 85 to 95°]", "As1": "2 Ni at 2.42 and 2.43 Å, 1 As at 2.43 Å and 1 Rh at 2.48 Å", "As2": "1 Ni at 2.39 Å, 1 As at 2.41 Å and 2 Rh at 2.46 Å"}, "lowest_mixture_of_other_formulas": [{"formula": "RhAs3", "space_group": "Im-3", "share_of_atoms": 0.667, "formation_energy_eV_per_atom": -0.493, "structure_is_from": "the Materials Project"}, {"formula": "Ni11As8", "space_group": "P4_12_12", "share_of_atoms": 0.226, "formation_energy_eV_per_atom": -0.309, "structure_is_from": "the Materials Project"}, {"formula": "NiAs2", "space_group": "Pnnm", "share_of_atoms": 0.107, "formation_energy_eV_per_atom": -0.28, "structure_is_from": "the Materials Project"}], "energy_above_that_mixture_meV_per_atom": 90}, "notes_on_the_results": {"notes": ["Through its 6 As, Ni shares corners with 4 Ni (Ni–As–Ni 117°) and 8 Rh. Through its 6 As, Rh shares corners with 8 Ni and 4 Rh (Rh–As–Rh 114°).", "No lower state came from starting with parallel spins."]}, "run_times": {"relaxation_and_ground_state": ["The learned potential PET-OMat, first guess at the structure, which DFT may not use (12 atoms): 14 s on 4 vCPUs (AMD EPYC).", "r²SCAN single point, 2 runs (12 atoms): 23 s (150 k-points, light settings) and 27 s (48 k-points, spin-polarised) on 4 vCPUs (Intel Xeon).", "r²SCAN single point, 3 runs (12 atoms): from 12 s to 14 s (both of those: 150 k-points, spin-polarised, light settings) on 16 vCPUs (Intel Xeon), summing to 39 s.", "r²SCAN relaxation (12 atoms, 200 k-points, 5 steps): 19 s on 16 vCPUs (Intel Xeon).", "r²SCAN single point with band energies (12 atoms, 250 k-points, bands at 320 k-points): 15 s on 16 vCPUs (AMD EPYC).", "Together these used 24 vCPU-minutes."]}}